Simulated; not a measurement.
{"material": "amorphous Hf₇₄Ti₁₄La₁₂ oxide", "nominal_atomic_percent": {"Hf": 25.17, "La": 4.08, "O": 65.99, "Ti": 4.76}, "how_its_cells_were_made": "The learned potential PET-MAD-S 1.6 cooled 6 melts of about 100 atoms (starting temperature 4200 to 4400 K) at 92 to 97 K/ps, with its pressure corrected to DFT's, to 45% of their starting temperature, and then to 300 K in a few ps. VASP, in r²SCAN+rVV10 without spin, then relaxed each glass's atoms and volume at 0 K. Springs kept the hot anions from pairing. So fast a quench leaves more disorder than a real glass has, and the composition may really crystallise or unmix.", "cells": 6, "density": {"method": "The volume that VASP's r²SCAN+rVV10 gave after the learned potential's quench.", "known_error": "It was 4% from the measured density (root mean square) in 45 oxide glasses and dense films.", "g_per_cm3": 8.3}, "thermal_conductivity": {"method": "Calculated by the harmonic theory of Allen and Feldman, in r²SCAN+rVV10 without spin, by our plane-wave PAW DFT code. That relaxed each cell's atoms again at its volume, to 0.003 eV/Å, and found its force constants by perturbation theory, at 500 eV and Γ. They were interpolated to 4×4×4 wavevectors, with the long-ranged forces of the Born charges. A mode's diffusivity sums its couplings to the others by the heat flux, and we gave that sum's delta function a Gaussian's standard deviation of 1.1 meV, which is four spacings of the lower half of the modes. The modes have Bose–Einstein statistics, and the structure is frozen at every temperature. Anharmonicity, the long free paths of sound waves, any electrons' heat and a film's interfaces are left out.", "known_error": "It usually reads low, and it failed its check on films. For about 55 bulk oxide glasses at room temperature, it gave a median 0.8 of the measured value, and 0.65 to 1.1 for eight in ten. About a quarter of those were measured as diffusivities, which we multiplied by our own heat capacities. For 19 oxide and nitride films the median was 0.8 too, but that range was 0.5 to 1.6, and it predicted the changes between one laboratory's films no better than assuming none. In–Zn and In–Ga–Zn oxides read 0.45 to 0.75, and no oxide of Hf or Zr could be checked. Other temperatures are nearly unchecked, and the cold values can be much lower still, as Si₃N₄'s was at 100 K.", "numerical_tests": "In tests on three to fourteen oxide cells each, other k-points, a higher cutoff or HSE06 moved the value at 300 K by under 2%. Twice the atoms moved Al₂O₃'s by 2%, and SiO₂'s by −1 ± 8%. VASP's force constants, with our own sum, agreed within 3% in two cells.", "at_300_k_w_per_m_k": 0.807, "its_standard_error_over_the_cells": 0.01, "by_cell_at_300_k_w_per_m_k": {"1": 0.797, "2": 0.823, "3": 0.78, "4": 0.801, "5": 0.791, "6": 0.849}, "thermal_diffusivity_at_300_k_mm2_per_s": 0.324, "by_temperature_w_per_m_k": {"100 K": 0.396, "150 K": 0.547, "200 K": 0.663, "250 K": 0.747, "300 K": 0.807, "400 K": 0.882, "500 K": 0.924, "600 K": 0.949}}, "minimum_thermal_conductivity": {"method": "Cahill and Pohl's formula, for comparison, with the speeds of sound from Voigt's averages of VASP's r²SCAN+rVV10 elastic constants. For those a learned potential proposed how the ions follow a strain.", "known_error": "For about 75 oxides and nitrides, the value at 300 K was a median 1.0 times the measured one, and 0.7 to 1.6 for eight in ten. Such cells' Young's moduli average about a fifth under the measured ones, so the speeds are probably a tenth low.", "longitudinal_and_transverse_speeds_km_per_s": [4.75, 2.42], "at_300_k_w_per_m_k": 0.89, "at_high_temperature_w_per_m_k": 0.98}, "thermodynamics": {"method": "Our harmonic sums over the same r²SCAN+rVV10 modes of our DFT code, at constant volume.", "known_error": "They weren't checked against measurements. They leave out anharmonicity, expansion, the glass transition and the configurational entropy.", "heat_capacity_j_per_g_k": {"100 K": 0.127, "150 K": 0.189, "200 K": 0.238, "250 K": 0.274, "300 K": 0.3, "400 K": 0.334, "500 K": 0.353, "600 K": 0.364}, "vibrational_entropy_at_300_k_j_per_k_and_mole_of_atoms": 20.6, "zero_point_energy_mev_per_atom": 66.8}, "vibrations": {"method": "Our sums over the same harmonic r²SCAN+rVV10 modes and Allen–Feldman diffusivities of our DFT code, with the cells pooled. A participation ratio is 1 where all atoms share a mode's energy equally.", "known_error": "They weren't checked against measurements. In four cells of various glasses, VASP's wavenumbers agreed within about 5 cm⁻¹ (root mean square). So small a cell describes the lowest band poorly, and overstates a localised mode's participation ratio.", "columns": ["per cent of the modes", "their mean diffusivity in mm²/s", "per cent of the conductivity at 300 K", "their mean participation ratio at Γ", "per cent of the infrared intensity at Γ, by the Born charges of every cell"], "by_wavenumber_per_cm": {"0 to 50": [2.1, 0.74, 6.2, 0.16, 0.2], "50 to 100": [8.5, 0.453, 15.4, 0.23, 0.9], "100 to 150": [10.1, 0.363, 14.4, 0.26, 1.9], "150 to 200": [9.0, 0.316, 10.9, 0.34, 3.7], "200 to 250": [7.9, 0.258, 7.5, 0.36, 6.7], "250 to 300": [7.2, 0.268, 6.7, 0.34, 11.1], "300 to 350": [6.8, 0.289, 6.5, 0.35, 14.1], "350 to 400": [6.8, 0.296, 6.2, 0.34, 12.7], "400 to 450": [7.2, 0.31, 6.5, 0.35, 11.9], "450 to 500": [7.0, 0.294, 5.5, 0.33, 10.8], "500 to 550": [6.7, 0.282, 4.6, 0.31, 8.5], "550 to 600": [5.8, 0.273, 3.5, 0.28, 6.9], "600 to 650": [4.2, 0.259, 2.2, 0.26, 4.1], "650 to 700": [3.0, 0.274, 1.5, 0.29, 2.1], "700 to 750": [3.4, 0.266, 1.5, 0.24, 1.7], "750 to 800": [2.8, 0.17, 0.7, 0.16, 1.5], "800 to 850": [1.4, 0.099, 0.2, 0.08, 1.0], "850 to 900": [0.2, 0.088, 0.0, 0.05, 0.2], "900 to 950": [0.1, 0.008, 0.0, 0.03, 0.1]}}, "dielectric_response": {"method": "Perturbation theory in r²SCAN+rVV10 by our DFT code, on a shifted 2×2×2 mesh, with the ions' part from the harmonic modes at Γ. One soft mode can dominate that part in a cell, so these are medians over every cell.", "known_error": "These weren't themselves checked against measurements. In 356 oxide cells both constants were a median 2% above those of a method in VASP, whose static constant erred by about 25% against measured oxides. That one was 1.6 to 1.8 times too high for five of nine films with much La or Zr, and only 0.4 to 0.6 of the four highest measured constants, those of Nb₂O₅, SrTa₂O₆, LaLuO₃ and a bismuth borate.", "electronic_dielectric_constant": 4.47, "static_dielectric_constant": 22.4, "mean_born_charges_e": {"Hf": 4.98, "La": 4.41, "O": -2.52, "Ti": 4.68}}, "run_times": ["r²SCAN+rVV10 relaxation, perturbation theory with a field and Allen–Feldman sums in our DFT code, 6 runs (97 to 100 atoms): 780 to 976 s each on 16 vCPUs (AMD EPYC)."]}